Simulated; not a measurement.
{"formula": "TlCa2TaO6", "space_group": "R3", "property": "relaxed structure and formation energy", "method": {"name": "r²SCAN", "program": "our DFT code", "known_error": "On oxides and halides in our tests, it missed measured formation enthalpies by 0.07 eV per atom and volumes by 1% on average. Its competing phases and elements may have used any of our builds. Put on one zero, their energies agreed within 0.13 meV per atom in nine of ten, but about one magnetic run in fifty ended in another state."}, "notes": ["A learned potential took the relaxation's first steps, and DFT finished it. No distortion of lower symmetry was looked for, except any that an order of spins or orbitals brings, so the crystal may be unstable against one.", "The values with spin–orbit coupling rest on a further run, with no atom moved. All the others leave it out. In our tests on six compounds, our DFT code and VASP differed by 0.01 eV per atom on average in the coupling's effect on the formation energy.", "The hull is built from a list of measured and predicted phases of these elements, in the same method. Most of those were relaxed by a learned potential and then loosely by DFT, which in a few left the potential's cell as it was.", "In our tests the cohesive energies of 22 transition metals missed by 0.4 eV per atom on average, and a compound carries its elements' errors in proportion.", "Without spin–orbit coupling, which lowers free atoms of Tl, Pb, Bi and Po, the cohesive energy is too high.", "A label such as Ca1 counts that element's sites, in the structure's order.", "The formation energy is relative to hcp Tl, fcc Ca, bcc Ta and O₂ molecules.", "Our list of phases has no other structure of this formula, so none was compared.", "The gap in r²SCAN is typically 20 to 30% too narrow, by our tests."], "structure": {"cell": {"a": 5.674, "c": 14.448}, "sites": [["Tl", "3a", 0, 0, 0], ["Ca", "3a", 0, 0, 0.2258], ["Ca", "3a", 0, 0, 0.7285], ["Ta", "3a", 0, 0, 0.5078], ["O", "9b", 0.0307, 0.7422, 0.6013], ["O", "9b", 0.0676, 0.3425, 0.1098]], "relaxed_in": "r²SCAN", "before_relaxation": {"source": "a calculated one from the Alexandria database", "space_group": "R3", "cell": {"a": 5.726, "c": 14.7}, "sites": [["Tl", "3a", 0, 0, 0], ["Ca", "3a", 0, 0, 0.2248], ["Ca", "3a", 0, 0, 0.7278], ["Ta", "3a", 0, 0, 0.5088], ["O", "9b", 0.0272, 0.7407, 0.6027], ["O", "9b", 0.0657, 0.3437, 0.1118]]}}, "values": {"formation_energy_eV_per_atom": -2.671, "energy_above_hull_meV_per_atom": 32, "cohesive_energy_eV_per_atom": 5.8, "band_gap_eV": 2.99, "gap_is_direct": false, "least_direct_gap_eV": 3.14, "density_g_per_cm3": 6.94, "volume_Å3_per_atom": 13.43, "magnetic_order": "none", "formation_energy_with_spin_orbit_eV_per_atom": -2.66, "band_gap_with_spin_orbit_eV": 2.97, "least_direct_gap_with_spin_orbit_eV": 3.14, "dimensions_of_bonding": 3, "is_polar": true, "nearest_neighbours_Å": {"Ta–O": 1.94, "Tl–O": 2.18, "Ca–O": 2.29}, "neighbours": {"Tl": "6 O (3 at 2.18 and 3 at 2.39 Å) [TlO₆ octahedron, angles 81 to 103°]", "Ca1": "6 O (3 at 2.29 and 3 at 2.45 Å)", "Ca2": "6 O (3 at 2.35 and 3 at 2.41 Å)", "Ta": "6 O (3 at 1.94 and 3 at 2.06 Å) [TaO₆ octahedron, angles 82 to 99°]", "O1": "1 Ta at 2.06 Å, 1 Tl at 2.18 Å and 2 Ca at 2.29 and 2.41 Å", "O2": "1 Ta at 1.94 Å, 2 Ca at 2.35 and 2.45 Å and 1 Tl at 2.39 Å"}, "shortest_distances_of_other_pairs_Å": {"Ca–Ta": 3.19, "Tl–Ca": 3.26}, "lowest_mixture_of_other_formulas": [{"formula": "Ca4Ta2O9", "space_group": "P2_1/c", "share_of_atoms": 0.75, "formation_energy_eV_per_atom": -3.342, "structure_is_from": "the Materials Project"}, {"formula": "Tl2O3", "space_group": "Ia-3", "share_of_atoms": 0.25, "formation_energy_eV_per_atom": -0.783, "structure_is_from": "the Materials Project"}], "energy_above_that_mixture_meV_per_atom": 32}, "notes_on_the_results": {"notes": ["Through its 6 O, Tl shares a face with 1 Ca, edges with 3 Ca, and corners with 3 Ca and 6 Ta. Through its 6 O, Ca1 shares a face with 1 Tl, edges with 3 Ta, and corners with 3 Tl and 6 Ca (Ca–O–Ca 115 to 121°). Through its 6 O, Ca2 shares a face with 1 Ta, edges with 3 Tl, and corners with 6 Ca (Ca–O–Ca 115 to 121°) and 3 Ta. Through its 6 O, Ta shares a face with 1 Ca, edges with 3 Ca, and corners with 6 Tl and 3 Ca.", "No moments survive from a start with parallel spins.", "The band gap is indirect, from a point near k = (0, 0, 0.92) to the zone-boundary point k = (0, 0.5, 1). The least direct gap lies at the zone-boundary point k = (0, 0.5, 1). Here k is in the reciprocal axes of the conventional cell."]}, "run_times": {"relaxation_and_ground_state": ["The learned potential PET-MAD, first guess at the structure, which DFT may not use (10 atoms): 14 s on 4 vCPUs (AMD EPYC).", "Our DFT code, r²SCAN single point, 3 runs (10 atoms): from 6 s (50 k-points) to 29 s (7×7×7 k-mesh) on 4 vCPUs (Intel Xeon), summing to 51 s.", "Our DFT code, r²SCAN relaxation (10 atoms, 4×4×4 k-mesh, 5 steps): 20 s on 4 vCPUs (Intel Xeon).", "Our DFT code, r²SCAN single point with band energies, 3 runs (10 atoms, 4×4×4 k-mesh): from 9 s (bands at 7 k-points) to 22 s (bands at 90 k-points) on 4 vCPUs (Intel Xeon), summing to 42 s.", "Our DFT code, r²SCAN+SOC single point with band energies (10 atoms, 50 k-points, bands at 10 k-points): 20 s on 4 vCPUs (Intel Xeon).", "Together these used 9.8 vCPU-minutes."]}}